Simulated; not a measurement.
{"formula": "K3PtO2", "space_group": "Pnnm", "property": "a calculation that gave no result", "of": {"calculation": "magnetocrystalline anisotropy", "settings": {"functional": "r2SCAN", "self-consistent": false}}, "method": {"name": "magnetocrystalline anisotropy, for the crystal as relaxed in r²SCAN", "program": "dft"}, "notes": ["The remaining notes are on the crystal's structure and ground state.", "The magnetic orders were compared without spin–orbit coupling, which is strong on Pt, and can change which is lowest.", "r²SCAN can choose the wrong magnetic order, or give one to a crystal that really has none."], "caution": "The crystal's structure or ground state is in some doubt; see the notes after the results.", "structure": {"cell": {"a": 5.761, "b": 10.623, "c": 4.342}, "sites": [["K", "2a", 0, 0, 0], ["K", "4g", 0.3977, 0.2295, 0], ["Pt", "2c", 0, 0.5, 0], ["O", "4g", 0.2588, 0.6169, 0]], "relaxed_in": "r²SCAN", "starting_structure": "a calculated one from the Open Quantum Materials Database"}, "ground_state": {"method": "r²SCAN", "program": "dft", "energy_above_hull_meV_per_atom": 16, "magnetic_order": "antiferromagnetic", "kind_of_order_is_decided_in_this_method": false}, "notes_on_the_results": {"notes": ["The anisotropy is not settled, since the spins' response to spin–orbit coupling could not be solved in second variation. Self-consistent runs, which don't need that response, weren't made.", "The remaining notes are on the crystal's structure and ground state.", "The crystal lies 16 meV per atom above another structure of this formula, one built by analogy in space group P4_12_12.", "The magnetic order is undecided, since the lowest states are too close to rank with confidence.", "The gap depends on the order: in r²SCAN and on the same k-points, another state, with a net moment of 1.0 μB per formula unit, has a gap that is 0.12 eV narrower.", "Without a U, the gap in r²SCAN of a compound with moments on an open d shell can be several times too narrow."]}, "run_times": {"this_calculation": ["r²SCAN single point with force-theorem magnetic anisotropy, stopped by an error (24 atoms, 45 k-points, spin-polarised): 3.9 min on 16 vCPUs (Intel Xeon).", "r²SCAN single point (24 atoms, 45 k-points, spin-polarised): 35 s on 16 vCPUs (Intel Xeon).", "pymatgen, Ewald sums of magnetic dipoles: 1 s on 4 vCPUs (AMD EPYC).", "Together these used 72 vCPU-minutes."]}}